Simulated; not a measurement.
{"series": "Selective deposition: HfCl₄ [hafnium tetrachloride], after each inhibitor, on two surfaces. The first is TiN(111), with a full layer of O in the places of the next N, and H on one O in three, and the second is amorphous SiO₂ with 4.1 OH per nm²", "what_changes": "the inhibitor", "about": "These values are gathered from the members' own records, and the series may have further members that aren't given here. A pair of members is compared in the methods that have both. The methods disagree on it if two put it in opposite orders, each by more than any stated margin, and it's otherwise too close to tell if one is within that margin. Signs are counted likewise. A percentage is null where the mean size is within the margin. Agreement between methods doesn't show that they're right.", "quantities": [{"quantity": "the inhibitor's binding energy on the first clean surface less that on the second, in eV, which is negative where the first binds it more strongly", "methods_and_checks": ["Plane-wave PAW DFT, on periodic slabs. Learned potentials quenched any glass and proposed the poses and paths, and r²SCAN+rVV10 refined the lowest, so it gives the structures, bond lengths and charges. The other functionals' energies are single points on those structures, with hybrids only where the slab has a gap. A lower pose or path may exist, and only a few sorts of first reaction were searched. This method's transition states missed our check against measurements: r²SCAN+rVV10 put 18 of 19, mostly of small molecules on silicon and metals, lower against the gas than experiments do, and was off by 0.38 eV on average (76% of their mean size, or 3.7 decades in a rate at 250 °C), and rev-vdW-DF2 by 0.30 eV (59%). A second check judged r²SCAN+rVV10's mean errors by pass marks that we fixed beforehand. Its measurements are mostly of small molecules, and its desorptions mostly of weakly bound ones, near 200 K. The 55 free-energy barriers to desorption from metals were 22% off, mostly too high, which passes, but is no better than guessing one value for all (rev-vdW-DF2 was 30% off, mostly too low, and misses). Without Au and Ag r²SCAN+rVV10's error is 32%, which would miss. The 31 on bare oxides and graphite were 18% off, which passes (rev-vdW-DF2 was 29% off, and misses). The 20 prefactors of desorption were 1.5 decades off, mostly too high, which only just passes, but is no better than guessing one value for all. The 16 free-energy barriers to a first reaction on metals were 26% off, mostly too low, which misses (rev-vdW-DF2 was 26% off, mostly too low, and misses). The 14 free-energy barriers to a layer's decomposition on metals were 51% off, mostly too high, which misses, and is no better than guessing one value for all (rev-vdW-DF2 was 50% off, and misses). The worst was four times too high, in a perfect layer that left its fragments no free site, and 3 more layers gave no value. The 10 chances that a precursor reacts at a collision were 4.2 decades off, too high in 8, which misses, and is no better than guessing one value for all (rev-vdW-DF2 was 4.0 decades off, too high in 8, and misses). About half of those references are our estimates from the dose that saturates a face, whereas the calculation is for its best site. The 12 chances that H₂ or CH₄ reacts at a collision with a metal were 1.6 decades off, too high in 12, which passes (rev-vdW-DF2 was 1.0 decades off, too high in 10, and passes). The 43 full layers' densities were 27% off, which misses. On metals the outcome was right for 42 of 43 molecules that react on heating, and 18 of 27 that leave whole, which misses. Another 5 of its slowest cases hadn't ended. No rate was checked for a precursor of Mo, Ru or Hf, on a native oxide, or for any precursor on a layer. These are calculated steps on ideal slabs, and no forecast of whether or where a film grows, even where the methods agree. A rule that we built on such steps called 22 of 50 published cases of selective deposition rightly (44%), where always saying “no selectivity” gets 25. Our oxidised TiN ends in a closed, ordered layer, in which each O is bonded to three Ti, with no terminal OH or open Ti. In r²SCAN+rVV10 at 250 °C, eight inhibitors reacted 3 to 26 decades more slowly on it than on our amorphous TiO₂, so a real, disordered oxide on TiN may be far more reactive."], "members": [{"member": "AcOH [acetic acid]", "r²SCAN+rVV10": 0.14, "rev-vdW-DF2": 0.16, "optB88-vdW": 0.21}, {"member": "BuPO₃H₂ [butylphosphonic acid]", "r²SCAN+rVV10": 0.0, "rev-vdW-DF2": 0.02, "optB88-vdW": 0.12}, {"member": "Si(nPr)(OMe)₃ [trimethoxy(propyl)silane]", "note": "Its binding on oxidised TiN has these doubts. One of the face's protons moved to, or well towards, another atom under the bound molecule. The binding includes that, and no barrier to it was searched for.", "r²SCAN+rVV10": 0.16, "rev-vdW-DF2": 0.19, "optB88-vdW": 0.26}, {"member": "SiMe₂(NMe₂)₂ [bis(dimethylamino)dimethylsilane]", "r²SCAN+rVV10": 0.1, "rev-vdW-DF2": 0.15, "optB88-vdW": 0.12}, {"member": "hexyne [3-hexyne]", "r²SCAN+rVV10": 0.01, "rev-vdW-DF2": 0.03, "optB88-vdW": 0.03}]}]}